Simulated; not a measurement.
{"formula": "PrRu4B4", "space_group": "I4_1/acd", "property": "Bader charges", "method": {"name": "r²SCAN, with Bader's analysis of the density", "program": "our DFT code", "known_error": "In our tests on ten compounds of lanthanides with 4f in the core, our DFT code's charge on the lanthanide was 0.03 to 0.08 e higher than VASP's, and no other element's differed by more."}, "notes": ["A Bader charge is not an oxidation state: in a salt it's usually smaller, and in an alloy it also counts how the atoms share the space.", "Our own script averages the atoms' charges, and gives any maximum of the density on a bond between two like atoms of a non-metal or metalloid to those atoms.", "Electrons between the atoms, as in an electride, count as an atom's unless the density has a maximum there.", "The remaining notes are on the crystal's structure and ground state.", "A real form can lie above another if it is made at high pressure or temperature. DFT can also misrank two forms, as r²SCAN puts rutile above anatase, and hcp Co above bcc.", "Pr is calculated as trivalent, with its 4f electrons held in the core, so their moment and levels are left out. Its PAW file is pslibrary's, regenerated with an added f projector that was set by agreement with VASP."], "caution": "The crystal's structure or ground state is in some doubt; see the notes after the results.", "values": {"mean_charges_e": {"Pr": 1.63, "Ru": -0.15, "B": -0.26}, "mean_basin_volumes_Å3": {"Pr": 16.5, "Ru": 14.6, "B": 8.1}}, "structure": {"origin_choice": 2, "cell": {"a": 7.531, "c": 15.107}, "sites": [["Pr", "8b", 0, 0.25, 0.125], ["Ru", "32g", 0.1154, 0.1055, 0.4364], ["B", "32g", 0.1445, 0.0839, 0.2935]], "relaxed_in": "r²SCAN", "starting_structure": "a calculated one from the Materials Project"}, "ground_state": {"method": "r²SCAN", "program": "our DFT code", "energy_above_hull_meV_per_atom": 49, "magnetic_order_without_4f_moments": "none"}, "notes_on_the_results": {"notes": ["The remaining notes are on the crystal's structure and ground state.", "Another structure of this formula, one built by analogy with a form of LaRu₄B₄, in space group P4_2/n, lies 48 meV per atom below the crystal."]}, "run_times": {"this_property": ["Our DFT code, r²SCAN single point with Bader charges (36 atoms, 200 k-points): 57 s on 16 vCPUs (Intel Xeon)."]}}